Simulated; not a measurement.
{"formula": "ZrCl3", "space_group": "C2/m", "property": "magnetic ground state among collinear orders", "method": {"name": "r²SCAN+rVV10", "program": "dft", "known_error": "On insulators without a U in our tests, it told rightly whether a magnet has a net moment or is an antiferromagnet in 124 of 135, missed measured ordered moments by 0.4 μB on average, and gave an order to 9 of 22 that really have none. Its competing phases and elements may have used any of our builds. Put on one zero, their energies agreed within 0.13 meV per atom in nine of ten, but about one magnetic run in fifty ended in another state."}, "caution": "Some of these results are doubtful; see the notes after them.", "values": {"magnetic_order": "none", "kind_of_order_is_decided_in_this_method": false, "net_moment_μB_per_formula_unit": 0.0}, "structure": {"cell": {"a": 6.303, "b": 10.613, "c": 6.071, "beta": 90.25}, "sites": [["Zr", "4g", 0, 0.1426, 0], ["Cl", "4i", 0.1731, 0, 0.7286], ["Cl", "8j", 0.1783, 0.3266, 0.7655]], "relaxed_in": "r²SCAN+rVV10", "starting_structure": "a calculated one from the Materials Project"}, "ground_state": {"method": "r²SCAN+rVV10", "program": "dft", "energy_above_hull_meV_per_atom": 4}, "notes_on_the_results": {"notes": ["The crystal's relaxation began in space group P-31m with 8 atoms in the primitive cell, and didn't keep that symmetry.", "A rougher run with a net moment of 1 μB held in the primitive cell lay 6.8 meV per atom lower, so a state with moments probably lies lower. In the run that had moments, the largest on an atom was 0.26 μB.", "This is the lowest state found from 19 collinear starts. With the two compared states relaxed and with the full k-points, this state lies 189 meV per Zr below parallel spins.", "The starting structure's symmetry leaves electrons in a partly filled degenerate level, so strains that split it were tried too, and led to this state.", "At its size, the gap in r²SCAN+rVV10 is typically 20 to 40% too narrow, by our tests, and can be under half the real one."]}}